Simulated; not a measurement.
{"formula": "Mg8Ag6Al", "space_group": "R-3", "property": "relaxed structure and formation energy", "method": {"name": "r²SCAN", "program": "dft", "known_error": "On alloys and other crystals with few anions or none in our tests, it missed measured formation enthalpies by 0.05 eV per atom and volumes by 1.5% on average. Its competing phases and elements may have used any of our builds. Put on one zero, their energies agreed within 0.13 meV per atom in nine of ten, but about one magnetic run in fifty ended in another state."}, "notes": ["A learned potential took the relaxation's first steps, and DFT finished it. No distortion of lower symmetry was looked for, except any that an order of spins or orbitals brings, so the crystal may be unstable against one.", "The hull is built from a list of measured and predicted phases of these elements, in the same method. Most of those were relaxed by a learned potential and then loosely by DFT, which in a few left the potential's cell as it was.", "In our tests the cohesive energies of 22 transition metals missed by 0.4 eV per atom on average, and a compound carries its elements' errors in proportion.", "The states at the Fermi level are averaged over about 0.1 eV.", "A label such as Mg1 counts that element's sites, in the structure's order.", "The formation energy is relative to hcp Mg, fcc Ag and fcc Al.", "Our list of phases has no other structure of this formula, so none was compared."], "structure": {"cell": {"a": 7.876, "c": 17.038}, "sites": [["Mg", "6c", 0, 0, 0.3337], ["Mg", "18f", 0.0007, 0.3372, 0.8825], ["Ag", "18f", 0.0002, 0.6748, 0.9513], ["Al", "3a", 0, 0, 0]], "relaxed_in": "r²SCAN", "before_relaxation": {"source": "a calculated one from the Alexandria database", "space_group": "R-3", "cell": {"a": 7.917, "c": 17.261}, "sites": [["Mg", "6c", 0, 0, 0.3352], ["Mg", "18f", 0.0006, 0.3374, 0.8822], ["Ag", "18f", 0.0005, 0.675, 0.9505], ["Al", "3a", 0, 0, 0]]}}, "values": {"formation_energy_eV_per_atom": -0.109, "energy_above_hull_meV_per_atom": 76, "cohesive_energy_eV_per_atom": 2.41, "band_gap_eV": 0.0, "states_at_fermi_level_per_eV_per_atom": 0.39, "unenhanced_sommerfeld_coefficient_mJ_per_K2_per_mol_of_atoms": 0.92, "density_g_per_cm3": 4.73, "volume_Å3_per_atom": 20.34, "magnetic_order": "none", "dimensions_of_bonding": 3, "is_polar": false, "nearest_neighbours_Å": {"Ag–Al": 2.69, "Mg–Ag": 2.78}, "neighbours": {"Mg1": "6 Ag (3 at 2.78 and 3 at 2.79 Å) and 6 Mg at 3.29 Å", "Mg2": "5 Ag at 2.83 to 2.91 Å, 5 Mg (2 at 3.11, 1 at 3.13 and 2 at 3.29 Å) and 1 Al at 3.32 Å", "Ag": "1 Al at 2.69 Å, 7 Mg at 2.78 to 2.91 Å and 3 Ag (2 at 3.05 and 1 at 3.21 Å)", "Al": "6 Ag at 2.69 Å and 6 Mg at 3.32 Å"}, "lowest_mixture_of_other_formulas": [{"formula": "MgAg", "space_group": "Pm-3m", "share_of_atoms": 0.4, "formation_energy_eV_per_atom": -0.211, "structure_is_from": "the Materials Project"}, {"formula": "Mg3Ag2Al", "space_group": "Fd-3m", "share_of_atoms": 0.4, "formation_energy_eV_per_atom": -0.174, "structure_is_by_analogy": true}, {"formula": "Mg2Ag", "space_group": "Fd-3m", "share_of_atoms": 0.2, "formation_energy_eV_per_atom": -0.16, "structure_is_from": "Alexandria"}], "energy_above_that_mixture_meV_per_atom": 76}, "notes_on_the_results": {"notes": ["No lower state came from starting with parallel spins."]}, "run_times": {"relaxation_and_ground_state": ["The learned potential PET-MAD, first guess at the structure, which DFT may not use (15 atoms): 10 s on 4 vCPUs (AMD EPYC).", "r²SCAN single point, 2 runs (15 atoms): 14 s (5×5×5 k-mesh, light settings) and 20 s (50 k-points, spin-polarised) on 4 vCPUs (Intel Xeon).", "r²SCAN single point, 3 runs (15 atoms): from 6 s (5×5×5 k-mesh, spin-polarised, light settings) to 12 s (324 k-points) on 16 vCPUs, summing to 27 s.", "r²SCAN relaxation, 2 runs (15 atoms, 5 steps): 9 s (5×5×5 k-mesh) and 12 s (324 k-points) on 16 vCPUs (AMD EPYC).", "r²SCAN single point with band energies (15 atoms, 162 k-points, bands at 145 k-points): 12 s on 16 vCPUs (AMD EPYC).", "Together these used 19 vCPU-minutes."]}}